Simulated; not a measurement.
{"guest": "Cl", "face": "δ-Ni₂Si(100)", "about": "Cl in place of Si, from the face inwards. That bears on whether it gathers at the face of a growing film of Ni2Si, or is buried in it. The face was cut from the crystal with a = 5.02, b = 3.71, c = 7.04 Å, with Ni outermost.", "method": "Plane-wave PAW DFT in VASP 6.6.1, with its usual datasets at 450 eV. rev-vdW-DF2 made the structures, from the proposals of the learned potential PET-MAD. RPBE, BEEF-vdW and r²SCAN+rVV10 are single points on those, with all lengths scaled to each one's own lattice. The face is an ideal one, in a small cell with no other defect, and energies are electronic unless they say otherwise. The slab is Ni40Si20, 11.9 Å thick with its lowest 24 atoms held, in a cell of 0.52 nm² by 25.6 Å. Its k-mesh is 3×3 for structures and 4×5 shifted for energies, which are extrapolated from a Gaussian smearing of 0.2 eV, and have a dipole correction. The slab's runs have no spin, and each state was tested for a magnet from one start in rev-vdW-DF2. As the clean slab relaxed, an atom moved by 0.44 Å from the ideal cut. Against rev-vdW-DF2's, lengths are +1.2% in RPBE, +0.7% in BEEF-vdW, -0.9% in r²SCAN+rVV10. The guest is counted from HCl less ½ H2, in the gas, and the atom that it replaces from solid Si, which needn't be in equilibrium with this compound.", "search": "One Si atom was replaced in each of 3 of its planes. At each site, PET-MAD relaxed 32 starts up to 1.5 Å off the site, and DFT the lowest one or two that stayed within 2.4 Å of it and left the other atoms on theirs. Any structure in which whole planes of the film had slid was set aside, even if lower, since these values are for the unfaulted film. The guest may be lower between the atoms, on top of the face, or where a neighbour has filled the site, none of which is sought here, and nor is any barrier.", "known_errors": ["Our check against measurements, mostly quoted ones, had only lone atoms in pure metals, with no halogen and only two on a lattice site. It added the interstitials' zero-point energies. For the deepest H's energy against the enthalpy of solution in the bulk, in 14 cases (H), rev-vdW-DF2 was off by a mean 0.11 eV (24% of their mean size), and by 21% in the changes between them, which met our mark. The first figure is 42% in RPBE, 52% in BEEF-vdW and 23% in r²SCAN+rVV10. For the face's state against the deepest, beside the enthalpy of segregation, in 15 cases (C, S, Si and H), rev-vdW-DF2 was off by a mean 0.29 eV (23% of their mean size), and by 56% in the changes between them, which missed our mark. The first figure is 25% in RPBE, 25% in BEEF-vdW and 30% in r²SCAN+rVV10. Those on a lattice site were off by 0.70 eV (50%) and 0.75 eV (79%), against measurements that we had marked beforehand as weak.", "In random samples, the differences between a case's states and tops moved by a mean 0.01 eV (1% of their mean size) and at most 0.10 eV, in 174 cases, with two more k-points each way in rev-vdW-DF2. Lone atoms' formation energies then moved by a mean 0.01 eV (1% of their mean size) and at most 0.14 eV, in 171 cases. The Bader charges' grid wasn't tested.", "Our DFT code, a second code with its own datasets, differed on the energies between states and tops by a mean 0.02 eV (1% of their mean size) and at most 0.14 eV, in 122 cases, and in r²SCAN+rVV10 by a mean 0.02 eV (1% of their mean size) and at most 0.15 eV, in 122 cases. It didn't repeat the formation energies.", "On lattice sites, a larger slab moved those differences in rev-vdW-DF2 by a mean 0.11 eV (13% of their mean size) and at most 0.53 eV, in 18 cases, and the formation energies by a mean 0.09 eV (5% of their mean size) and at most 0.59 eV, in 20 cases.", "Between the atoms, a larger slab moved those differences in rev-vdW-DF2 by a mean 0.08 eV (4% of their mean size) and at most 0.37 eV, in 9 cases, and the formation energies by a mean 0.05 eV (4% of their mean size) and at most 0.20 eV, in 9 cases.", "With three times the starts, on the same potential, 1 of 119 states and 1 of 15 tops were new or over 0.05 eV lower."], "sites": [{"site_under_the_outermost_atoms_Å": 0.6, "the_guest_lies": "beside or over the vacancy, rather than in it", "formation_energy_eV": {"rev-vdW-DF2": 0.63, "RPBE": 1.08, "BEEF-vdW": 0.71, "r²SCAN+rVV10": 0.55, "range": "0.53 eV, 71% of their mean size", "signs": "agree"}, "energy_over_that_at_3.5_Å_eV": {"rev-vdW-DF2": -3.33, "RPBE": -3.44, "BEEF-vdW": -3.51, "r²SCAN+rVV10": -3.74, "range": "0.41 eV, 12% of their mean size", "signs": "agree"}, "in_rev-vdW-DF2": {"move_off_the_site_Å": 1.32, "height_over_the_clean_face's_outermost_atoms_Å": 0.71, "nearest_neighbours_Å": {"Ni": [2.3, 2.3, 2.47, 2.47]}, "bader_charge_e": -0.51, "largest_move_of_a_film_atom_Å": 0.21, "it_and_its_neighbours_Å": "Cl 0.00 0.00 0.71; Ni -1.94 0.97 -0.05; Ni -0.30 -2.15 -0.05; Ni 1.83 -0.92 -0.67; Ni 0.28 2.03 -0.67"}}, {"site_under_the_outermost_atoms_Å": 3.1, "the_guest_lies": "in the site", "formation_energy_eV": {"rev-vdW-DF2": 4.13, "RPBE": 4.71, "BEEF-vdW": 4.39, "r²SCAN+rVV10": 4.52, "range": "0.58 eV, 13% of their mean size", "signs": "agree"}, "energy_over_that_at_3.5_Å_eV": {"rev-vdW-DF2": 0.18, "RPBE": 0.19, "BEEF-vdW": 0.17, "r²SCAN+rVV10": 0.23, "range": "0.06 eV, 31% of their mean size", "signs": "agree"}, "in_rev-vdW-DF2": {"move_off_the_site_Å": 0.24, "height_over_the_clean_face's_outermost_atoms_Å": -2.87, "nearest_neighbours_Å": {"Ni": [2.24, 2.34, 2.34, 2.41, 2.41, 2.41, 2.47, 2.66]}, "bader_charge_e": -0.53, "largest_move_of_a_film_atom_Å": 0.23, "it_and_its_neighbours_Å": "Cl 0.00 0.00 -2.87; Ni -1.92 -1.01 -2.34; Ni -0.06 -2.14 -3.82; Ni -1.80 1.16 -3.82; Ni 1.71 -1.25 -1.72; Ni -0.07 2.12 -1.72; Ni -0.19 -0.10 -0.47; Ni 2.18 1.15 -2.94; Ni -0.17 -0.09 -5.53"}}, {"site_under_the_outermost_atoms_Å": 3.5, "the_guest_lies": "in the site", "formation_energy_eV": {"rev-vdW-DF2": 3.95, "RPBE": 4.52, "BEEF-vdW": 4.22, "r²SCAN+rVV10": 4.29, "range": "0.57 eV, 13% of their mean size", "signs": "agree"}, "in_rev-vdW-DF2": {"move_off_the_site_Å": 0.66, "height_over_the_clean_face's_outermost_atoms_Å": -2.92, "nearest_neighbours_Å": {"Ni": [2.22, 2.23, 2.37, 2.37, 2.39, 2.39]}, "bader_charge_e": -0.53, "largest_move_of_a_film_atom_Å": 0.63, "it_and_its_neighbours_Å": "Cl 0.00 0.00 -2.92; Ni -0.73 -0.38 -0.86; Ni 1.84 0.97 -3.73; Ni 1.85 -1.36 -2.33; Ni -0.08 2.29 -2.33; Ni -0.52 -2.34 -2.94; Ni -2.22 0.89 -2.94"}}], "doubts": ["Some of these results are doubtful; see the notes after them."], "notes_on_the_results": {"doubts": ["The clean slab may be a magnet, as its test with spin gave no usable energy.", "The state at 3.5 Å isn't the lowest that was found. A structure with one of the film's atoms moved by over 1.5 Å lies 0.04 eV lower, in rev-vdW-DF2 on the structures' mesh, and such structures weren't sought for themselves."]}, "run_times": ["rev-vdW-DF2 single points on a crystal at several volumes in VASP, 2 runs (2 to 12 atoms): 395 to 1,033 s each on 16 vCPUs (AMD EPYC).", "RPBE single points on a crystal at several volumes in VASP, 2 runs (2 to 12 atoms): 23 to 621 s each on 16 vCPUs (AMD EPYC).", "BEEF-vdW single points on a crystal at several volumes in VASP, 2 runs (2 to 12 atoms): 395 to 1,097 s each on 16 vCPUs (AMD EPYC).", "r²SCAN+rVV10 single points on a crystal at several volumes in VASP, 2 runs (2 to 12 atoms): 367 to 1,146 s each on 16 vCPUs (AMD EPYC).", "a search with the learned potential PET-MAD, 4 runs (60 atoms): 59 to 87 s each on 16 vCPUs (AMD EPYC).", "rev-vdW-DF2 relaxation of a slab in VASP, with the learned potential PET-MAD choosing the steps, 6 runs (60 atoms): 646 to 1,276 s each on 16 vCPUs (AMD EPYC).", "rev-vdW-DF2 single point on a slab in VASP, with Bader's charges by critic2, 4 runs (60 atoms): 460 to 797 s each on 16 vCPUs (AMD EPYC).", "RPBE, BEEF-vdW and r²SCAN+rVV10 single points on a slab in VASP, 4 runs (60 atoms): 2,897 to 4,156 s each on 16 vCPUs (AMD EPYC).", "rev-vdW-DF2 test for spin in VASP, 4 runs (60 atoms): 5,848 to 7,420 s each on 16 vCPUs (AMD EPYC).", "rev-vdW-DF2 relaxation of a molecule, and its single points in four functionals, in VASP, 2 runs (2 atoms): 132 to 182 s each on 16 vCPUs (AMD EPYC)."]}